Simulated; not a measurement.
{"formula": "Sc9S2", "space_group": "Cmc2_1", "property": "relaxed structure and formation energy", "method": {"name": "r²SCAN", "program": "dft", "known_error": "On alloys and other crystals with few anions or none in our tests, it missed measured formation enthalpies by 0.05 eV per atom and volumes by 1.5% on average. Its competing phases and elements may have used any of our builds. Put on one zero, their energies agreed within 0.13 meV per atom in nine of ten, but about one magnetic run in fifty ended in another state."}, "notes": ["The hull is built from a list of measured and predicted phases of these elements, in the same method. Most of those were relaxed by a learned potential and then loosely by DFT, which in a few left the potential's cell as it was.", "In our tests the cohesive energies of 22 transition metals missed by 0.4 eV per atom on average, and a compound carries its elements' errors in proportion.", "The states at the Fermi level are averaged over about 0.1 eV.", "A label such as Sc1 counts that element's sites, in the structure's order.", "The formation energy is relative to hcp Sc (ferromagnetic in r²SCAN, unlike the real metal; the moments lower that metal by about 40 meV per Sc atom) and orthorhombic S₈.", "Our list of phases has no other structure of this formula, so none was compared.", "r²SCAN can give a metal moments that are too large, or that the real one lacks, and can choose the wrong order."], "caution": "Some of these results are doubtful; see the notes after them.", "values": {"formation_energy_eV_per_atom": -0.66, "energy_above_hull_meV_per_atom": 112, "cohesive_energy_eV_per_atom": 4.49, "band_gap_eV": 0.0, "states_at_fermi_level_per_eV_per_atom": 0.63, "unenhanced_sommerfeld_coefficient_mJ_per_K2_per_mol_of_atoms": 1.47, "density_g_per_cm3": 3.34, "volume_Å3_per_atom": 21.2, "magnetic_order": "antiferromagnetic", "kind_of_order_is_decided_in_this_method": false, "net_moment_μB_per_formula_unit": 0.0, "dimensions_of_bonding": 3, "is_polar": true, "nearest_neighbours_Å": {"Sc–S": 2.68, "Sc–Sc": 2.99}, "neighbours": {"Sc1 and Sc5": "4 S at 2.79 to 2.90 Å and 10 Sc at 3.12 to 3.62 Å", "Sc2, Sc4, Sc7 and Sc9": "2 S at 2.68 to 2.73 Å (82 to 85° apart) and 12 Sc at 3.06 to 3.67 Å", "Sc3 and Sc8": "13 Sc at 2.99 to 3.73 Å", "Sc6": "4 S (2 at 2.80 and 2 at 2.83 Å) and 10 Sc at 3.13 to 3.67 Å", "Sc10": "4 S (2 at 2.87 and 2 at 2.89 Å) and 11 Sc at 3.23 to 3.72 Å", "Sc11 and Sc12": "1 S at 2.86 to 2.89 Å and 10 Sc at 2.99 to 3.27 Å", "Sc13 and Sc14": "2 S (1 at 2.72 to 2.74 and 1 at 3.21 to 3.27 Å) and 10 Sc at 3.06 to 3.40 Å", "S1": "9 Sc at 2.68 to 3.21 Å", "S2": "9 Sc (8 at 2.70 to 2.90 and 1 at 3.27 Å)"}, "lowest_mixture_of_other_formulas": [{"formula": "Sc", "share_of_atoms": 0.636}, {"formula": "ScS", "space_group": "P6_3/mmc", "share_of_atoms": 0.364, "formation_energy_eV_per_atom": -2.123, "structure_is_by_analogy": true}], "energy_above_that_mixture_meV_per_atom": 112}, "structure": {"cell": {"a": 7.201, "b": 15.378, "c": 16.845}, "sites": [["Sc", "4a", 0, 0.0016, 0], ["Sc", "4a", 0, 0.0643, 0.1914], ["Sc", "4a", 0, 0.1325, 0.7661], ["Sc", "4a", 0, 0.1846, 0.3695], ["Sc", "4a", 0, 0.2403, 0.5674], ["Sc", "4a", 0, 0.2554, 0.0604], ["Sc", "4a", 0, 0.3211, 0.8629], ["Sc", "4a", 0, 0.3831, 0.2936], ["Sc", "4a", 0, 0.4284, 0.6967], ["Sc", "4a", 0, 0.4885, 0.4926], ["Sc", "8b", 0.2256, 0.0185, 0.3432], ["Sc", "8b", 0.2261, 0.2312, 0.2175], ["Sc", "8b", 0.2259, 0.4136, 0.1335], ["Sc", "8b", 0.2303, 0.1638, 0.9271], ["S", "8b", 0.2491, 0.3652, 0.9775], ["S", "8b", 0.25, 0.3816, 0.5829]], "relaxed_in": "r²SCAN", "before_relaxation": {"source": "a guess, made by putting other elements into another crystal's structure, and relaxing or resizing it with learned potentials", "space_group": "Cmc2_1", "cell": {"a": 7.421, "b": 15.038, "c": 16.638}, "sites": [["Sc", "4a", 0, 0.0032, 0], ["Sc", "4a", 0, 0.0672, 0.1873], ["Sc", "4a", 0, 0.137, 0.7575], ["Sc", "4a", 0, 0.1852, 0.3725], ["Sc", "4a", 0, 0.2356, 0.5702], ["Sc", "4a", 0, 0.2564, 0.0587], ["Sc", "4a", 0, 0.3272, 0.8624], ["Sc", "4a", 0, 0.3912, 0.2964], ["Sc", "4a", 0, 0.4208, 0.6931], ["Sc", "4a", 0, 0.4829, 0.4861], ["Sc", "8b", 0.2174, 0.0204, 0.3395], ["Sc", "8b", 0.2185, 0.2319, 0.2193], ["Sc", "8b", 0.2194, 0.4205, 0.133], ["Sc", "8b", 0.2218, 0.1677, 0.9217], ["S", "8b", 0.2491, 0.3686, 0.9785], ["S", "8b", 0.249, 0.3795, 0.579]]}}, "notes_on_the_results": {"notes": ["DFT reaches this structure both by itself and after a learned potential has taken the relaxation's first steps. No distortion of lower symmetry was looked for, except any that an order of spins or orbitals brings, so the crystal may be unstable against one.", "Through their 1 to 4 S, Sc1, Sc2, Sc4 to Sc7 and Sc9 to Sc14 each share edges with 0 to 8 Sc, and corners with 8 to 16 Sc (Sc–S–Sc 62 to 146°).", "The relaxed crystal is itself among the listed phases, one built by analogy with a form of Sc₉Te₂.", "The magnetic order is undecided, since the lowest states are too close to rank with confidence."]}, "run_times": {"relaxation_and_ground_state": ["The learned potential PET-MAD, first guess at the structure, which DFT may not use (44 atoms): 17 s on 4 vCPUs (Intel Xeon).", "r²SCAN single point, 79 runs: from 65 s (44 atoms, 81 k-points, light settings) to 13 min (44 atoms, 81 k-points, spin-polarised, light settings) on 16 vCPUs, summing to 7.4 h.", "r²SCAN relaxation, 5 runs (spin-polarised): from 3.4 min (44 atoms, 16 k-points, 6 steps) to 33 min (88 atoms, 24 k-points, 8 steps) on 16 vCPUs (Intel Xeon), summing to 89 min.", "r²SCAN single point with band energies (88 atoms, 60 k-points, bands at 62 k-points, spin-polarised): 18 min on 16 vCPUs (Intel Xeon).", "Together these used 146 vCPU-hours."]}}